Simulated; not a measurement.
{"material": "P4/mmm TiAl(101) on Pnma Co₂Si(001)", "family": "joints between two conductors", "design": {"substrate": "Co2Si", "film": "TiAl", "fit": 1}, "method": "One abrupt interface between two stoichiometric slabs in vacuum, at 0 K, with the film strained to the substrate. Indices are on the axes of each space group's standard setting. Each crystal was relaxed beforehand in r²SCAN+rVV10 in VASP. The learned potential PET-MAD ranked its faces and endings, and with D3 chose the arrangement, and but for magnetic metals and some other magnets set the film's thinning and inner displacements and each slab's far face, which DFT holds as they are. r²SCAN+rVV10 in our DFT code (PAW, 480 eV, dipole correction) relaxed up to 6 Å on each side of the interface, and the same atoms of each slab alone, for up to three pairs of endings. The values are those of the pair with the highest work of separation less the cost of its two cuts, which is the potential's less what the bare slabs gain in DFT.", "check_against_measurements": {"summary": "The works were compared with published values for 30 pairs. The 6 pairs of solid elements, whose values rest on estimated surface energies, were 0.27 J/m² off (root mean square), but the 24 of a metal on a carbide, nitride or boride, mostly measured as liquid drops and then raised by 28% (the median by which the solid metals' calculated surface energies exceed their liquids' measured surface tensions), were 1.3 J/m² too high on average, and their differences hardly beat predicting none (1.15 against 1.26 J/m²). The work functions of 41 faces, nearly all of elements, were 0.31 eV off, and 0.11 eV too low on average. Works between other compounds, and the distance, are unchecked. About a fifth of the library was added after this comparison: most of its magnets, ordered alloys and semimetals, every crystal of over 24 atoms, and those with Pr, Nd or a noble gas.", "properties": {"work of separation": {"bar": "missed, with an error in a change of 1.18 J/m², against a bar of 0.45 and 1.44 for predicting no change", "least_change_taken_as_resolved": "1.45 J/m²"}, "contact potential": {"bar": "missed, with an error in a change of 0.41 eV, against a bar of 0.30 and 0.82 for predicting no change", "least_change_taken_as_resolved": "0.45 eV"}}}, "warnings": ["Co₂Si is taken to have no magnetic order, and so has no spin here, whether or not r²SCAN would give it a moment.", "Nothing tests how far the two crystals would react in time, or whether this interface could be grown. Other faces, endings or oxygen contents can give very different values."], "substrate": {"formula": "Co2Si", "space_group": "Pnma", "lattice_lengths_A": [4.798, 3.659, 6.982], "face": "(001)", "cells_in_the_ending": 1, "outer_planes_before_relaxing": "CoSi, Co at 1.1 Å, Co at 1.5 Å, CoSi at 2.4 Å", "on_the_relaxed_bare_face": "each element's outermost atom lies at a depth of 0.0 Å for Co and 0.2 Å for Si", "bare_work_function_eV": 4.78}, "film": {"formula": "TiAl", "space_group": "P4/mmm", "lattice_lengths_A": [2.806, 2.806, 4.061], "face": "(101)", "cells_in_the_ending": 1, "outer_planes_before_relaxing": "TiAl, TiAl at 2.3 Å", "on_the_relaxed_bare_face": "each element's outermost atom lies at a depth of 0.0 Å for Al and 0.1 Å for Ti", "note": "The lattice lengths are the unstrained crystal's, and the bare levels the strained film's.", "bare_work_function_eV": 4.43}, "fit": "4 cells of TiAl(101) on 3 of Co₂Si(001), with [10-1] along [100], in 52.7 Å² and 112 atoms; the film is strained by −2.2% and −2.8% in the plane and +1.1% along its normal", "values": {"work_of_separation_J_per_m2": 4.22, "shortest_distance_across_A": 2.33, "contact_potential_eV": -0.36}, "standard_errors": {}, "definitions": {"work_of_separation_J_per_m2": "The energy to part the interface into two relaxed slabs, with the film still strained.", "shortest_distance_across_A": "The shortest distance between an atom of the substrate and one of the film.", "contact_potential_eV": "The film's work function less the substrate's, on the bare faces that join."}, "search": ["the learned potential PET-MAD, with D3's dispersion, relaxed 32 placings, and has a work of separation of 4.55 J/m² for this one", "Co₂Si ends, before relaxing and in one cell of its face, in CoSi, Co at 1.1 Å, Co at 1.5 Å, CoSi at 2.4 Å", "TiAl ends, before relaxing and in one cell of its face, in TiAl, TiAl at 2.3 Å", "TiAl's (101) is (111) on the fcc-like axes that are often used for it"], "other_endings": [], "bonding": "shortest distance across 2.33 Å (Ti–Co, the film's atom first); contacts within 1.17 times their covalent radii and 0.7 Å of both atoms' shortest: Ti–Co 15.2 per nm² at 2.33–3.13 Å, Al–Co 15.2 per nm² at 2.36–2.83 Å, Al–Si 7.6 per nm² at 2.58–2.69 Å, Ti–Si 9.5 per nm² at 2.62–2.69 Å", "structure": {"cell_A": [[0.0, 4.798, 0.0], [-10.978, 0.0, 0.0], [0.0, 0.0, 38.4]], "symbols": "Co Si Co Co Si Co Co Si Co Co Si Co Co Si Co Co Si Co Co Si Co Co Si Co Co Si Co Co Si Co Co Si Co Co Si Co Co Si Co Co Si Co Co Si Co Co Si Co Co Si Co Co Si Co Co Si Co Co Si Co Co Si Co Co Si Co Co Si Co Co Si Co Ti Al Ti Al Ti Al Ti Al Ti Al Ti Al Ti Al Ti Al Ti Al Ti Al Ti Al Ti Al Ti Al Ti Al Ti Al Ti Al Ti Al Ti Al Ti Al Ti Al", "substrate_atoms": 72, "positions_from_the_learned_potential_A": [[-6.4, 1.4, 7.23], [-6.41, 3.73, 7.38], [-4.58, 0.18, 8.15], [-4.58, 2.61, 8.5], [-6.41, 1.5, 9.42], [-6.4, 3.97, 9.68], [-4.58, 0.81, 10.52], [-4.57, 3.32, 10.8], [-6.4, 2.22, 11.62], [-6.4, 4.62, 12.05], [-4.57, 0.95, 12.82], [-4.57, 3.22, 13.1], [-6.4, 1.57, 14.01], [-6.4, 3.84, 14.29], [-4.57, 0.18, 15.05], [-4.57, 2.57, 15.48], [-6.42, 1.47, 16.3], [-6.41, 3.99, 16.57], [-4.57, 0.83, 17.42], [-4.57, 3.32, 17.65], [-6.38, 2.22, 18.56], [-6.35, 4.63, 18.95], [-4.57, 1.03, 19.67], [-4.57, 3.3, 19.97], [-2.75, 1.4, 7.23], [-2.75, 3.73, 7.38], [-0.92, 0.18, 8.15], [-0.92, 2.61, 8.5], [-2.75, 1.5, 9.42], [-2.75, 3.97, 9.68], [-0.92, 0.81, 10.52], [-0.91, 3.32, 10.8], [-2.74, 2.22, 11.62], [-2.74, 4.62, 12.05], [-0.91, 0.95, 12.82], [-0.91, 3.22, 13.1], [-2.74, 1.57, 14.01], [-2.74, 3.84, 14.29], [-0.91, 0.18, 15.07], [-0.9, 2.58, 15.5], [-2.72, 1.47, 16.3], [-2.73, 3.99, 16.57], [-0.89, 0.81, 17.47], [-0.91, 3.3, 17.69], [-2.77, 2.22, 18.56], [-2.79, 4.63, 18.95], [-0.98, 1.05, 19.68], [-1.09, 3.34, 19.97], [-10.06, 1.4, 7.23], [-10.07, 3.73, 7.38], [-8.24, 0.18, 8.15], [-8.24, 2.61, 8.5], [-10.06, 1.5, 9.42], [-10.06, 3.97, 9.68], [-8.24, 0.81, 10.52], [-8.23, 3.32, 10.8], [-10.06, 2.22, 11.62], [-10.06, 4.62, 12.05], [-8.23, 0.95, 12.82], [-8.23, 3.22, 13.1], [-10.06, 1.57, 14.01], [-10.06, 3.84, 14.29], [-8.24, 0.18, 15.06], [-8.24, 2.58, 15.49], [-10.06, 1.46, 16.3], [-10.06, 3.99, 16.62], [-8.25, 0.81, 17.47], [-8.24, 3.3, 17.69], [-10.06, 2.26, 18.66], [-10.06, 4.65, 19.27], [-8.17, 1.05, 19.68], [-8.06, 3.35, 19.96], [-10.05, 0.65, 31.03], [-0.45, 3.06, 31.17], [-10.05, 2.22, 28.72], [-0.45, 4.62, 28.75], [-10.05, 3.79, 26.42], [-0.45, 1.39, 26.42], [-10.05, 0.62, 24.06], [-0.42, 2.98, 24.08], [-10.06, 2.22, 21.24], [-0.4, 4.61, 21.85], [-1.82, 0.65, 31.03], [-3.19, 3.06, 31.17], [-1.82, 2.22, 28.72], [-3.19, 4.62, 28.75], [-1.82, 3.79, 26.42], [-3.19, 1.39, 26.42], [-1.85, 0.53, 24.09], [-3.17, 2.94, 24.17], [-1.85, 2.19, 21.87], [-3.12, 4.56, 21.53], [-4.57, 0.65, 31.03], [-5.94, 3.06, 31.17], [-4.57, 2.22, 28.72], [-5.94, 4.62, 28.75], [-4.56, 3.79, 26.42], [-5.94, 1.39, 26.42], [-4.56, 0.49, 24.09], [-5.96, 2.94, 24.17], [-4.57, 2.21, 22.0], [-6.01, 4.56, 21.53], [-7.31, 0.65, 31.03], [-8.68, 3.06, 31.17], [-7.31, 2.22, 28.72], [-8.68, 4.62, 28.75], [-7.31, 3.79, 26.42], [-8.68, 1.39, 26.42], [-7.28, 0.53, 24.09], [-8.71, 2.98, 24.07], [-7.28, 2.19, 21.86], [-8.73, 4.61, 21.85]], "relaxed_positions_A": [[-6.4, 1.4, 7.23], [-6.41, 3.73, 7.38], [-4.58, 0.18, 8.15], [-4.58, 2.61, 8.5], [-6.41, 1.5, 9.42], [-6.4, 3.97, 9.68], [-4.58, 0.81, 10.52], [-4.57, 3.32, 10.8], [-6.4, 2.22, 11.62], [-6.4, 4.62, 12.05], [-4.57, 0.95, 12.82], [-4.57, 3.22, 13.1], [-6.4, 1.57, 14.01], [-6.4, 3.84, 14.29], [-4.57, 0.2, 15.07], [-4.57, 2.59, 15.51], [-6.42, 1.47, 16.32], [-6.42, 3.99, 16.58], [-4.57, 0.84, 17.44], [-4.57, 3.34, 17.7], [-6.37, 2.21, 18.6], [-6.36, 4.62, 18.97], [-4.57, 1.02, 19.71], [-4.57, 3.27, 20.03], [-2.75, 1.4, 7.23], [-2.75, 3.73, 7.38], [-0.92, 0.18, 8.15], [-0.92, 2.61, 8.5], [-2.75, 1.5, 9.42], [-2.75, 3.97, 9.68], [-0.92, 0.81, 10.52], [-0.91, 3.32, 10.8], [-2.74, 2.22, 11.62], [-2.74, 4.62, 12.05], [-0.91, 0.95, 12.82], [-0.91, 3.22, 13.1], [-2.74, 1.57, 14.01], [-2.74, 3.84, 14.29], [-0.91, 0.2, 15.07], [-0.91, 2.6, 15.52], [-2.72, 1.47, 16.32], [-2.73, 3.99, 16.58], [-0.89, 0.83, 17.5], [-0.91, 3.32, 17.74], [-2.77, 2.21, 18.6], [-2.79, 4.62, 18.97], [-0.98, 1.05, 19.72], [-1.09, 3.32, 20.04], [-10.06, 1.4, 7.23], [-10.07, 3.73, 7.38], [-8.24, 0.18, 8.15], [-8.24, 2.61, 8.5], [-10.06, 1.5, 9.42], [-10.06, 3.97, 9.68], [-8.24, 0.81, 10.52], [-8.23, 3.32, 10.8], [-10.06, 2.22, 11.62], [-10.06, 4.62, 12.05], [-8.23, 0.95, 12.82], [-8.23, 3.22, 13.1], [-10.06, 1.57, 14.01], [-10.06, 3.84, 14.29], [-8.24, 0.2, 15.07], [-8.24, 2.6, 15.52], [-10.06, 1.46, 16.3], [-10.06, 3.99, 16.63], [-8.26, 0.82, 17.5], [-8.24, 3.32, 17.74], [-10.06, 2.25, 18.67], [-10.06, 4.66, 19.32], [-8.16, 1.05, 19.72], [-8.06, 3.32, 20.03], [-10.06, 0.59, 31.11], [-0.45, 3.0, 31.25], [-10.06, 2.17, 28.81], [-0.45, 4.56, 28.83], [-10.06, 3.74, 26.5], [-0.45, 1.34, 26.5], [-10.06, 0.59, 24.13], [-0.43, 2.93, 24.14], [-10.06, 2.19, 21.25], [-0.41, 4.59, 21.9], [-1.82, 0.59, 31.11], [-3.2, 3.0, 31.25], [-1.82, 2.17, 28.81], [-3.19, 4.56, 28.83], [-1.82, 3.74, 26.5], [-3.2, 1.34, 26.5], [-1.86, 0.46, 24.14], [-3.18, 2.86, 24.27], [-1.86, 2.16, 21.93], [-3.13, 4.52, 21.57], [-4.57, 0.59, 31.11], [-5.94, 3.0, 31.25], [-4.57, 2.17, 28.81], [-5.94, 4.56, 28.83], [-4.57, 3.74, 26.5], [-5.94, 1.34, 26.5], [-4.57, 0.4, 24.14], [-5.96, 2.86, 24.26], [-4.57, 2.16, 22.08], [-6.01, 4.52, 21.57], [-7.31, 0.59, 31.11], [-8.69, 3.0, 31.25], [-7.31, 2.17, 28.81], [-8.68, 4.56, 28.83], [-7.31, 3.74, 26.5], [-8.68, 1.34, 26.5], [-7.28, 0.46, 24.14], [-8.71, 2.93, 24.14], [-7.27, 2.16, 21.92], [-8.73, 4.59, 21.9]], "largest_force_eV_per_A": 0.016}, "notes_on_the_results": {"warnings": ["Co₂Si relaxed to a volume 6% under that of the measured structure from which it started."]}, "run_times": ["structure search with the learned potential PET-MAD and D3 (112 atoms): 138 s on 16 vCPUs (AMD EPYC).", "r²SCAN+rVV10 relaxation of a slab in our DFT code, 3 runs (40 to 112 atoms): 55 to 270 s each on 16 vCPUs (AMD EPYC, Intel Xeon).", "r²SCAN+rVV10 single point of a slab in our DFT code, 3 runs (40 to 112 atoms): 67 to 341 s each on 16 vCPUs (AMD EPYC, Intel Xeon)."]}